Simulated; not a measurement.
{"series": "Guests making the same hops into vacancies of amorphous TaB₂, in which only the guest changes", "guest": "Re", "host": "amorphous TaB₂", "what": "One Re atom on a site of Ta, hopping into a vacancy of that site's element beside it. A real glass needn't diffuse by vacancies, which can close up, above all when it's warm.", "method": "Plane-wave PAW DFT in our DFT code, in neutral cells at the host's own lattice, with a Gaussian smearing of 0.1 eV and no vibrational terms. r²SCAN relaxed the atoms to about 0.025 eV/Å, and ran climbing-image elastic bands to 0.06, at the one k-point (¼, ¼, ¼) and without the program's default test that a top has only one unstable direction. Its energies are single points with a search for lower electronic states, on a shifted 2×2×2 mesh, with a smooth cutoff centred on 510 eV, and are extrapolated to no smearing. PBEsol and RPBE have the same structures, scaled to the host's volume in that functional, with no relaxation or search of their own, so a very low barrier can come out negative. They start from r²SCAN's state, or for a foreign guest from V to Ni afresh, with a moment on it.", "search": "The learned potential PET-MAD-S 1.6 tried 24 random vacancies, each with up to three of its nearest like atoms. 24 stayed open at both ends of a hop with a barrier, and each took its easiest such hop. r²SCAN ran 12 of them for the host's own atom, and these are among those that it confirmed. So they aren't a fair sample of all its sites, and probably favour that atom over a guest. A guest starts from that atom's band. The potential also relaxed three bowed paths for it, and r²SCAN ran the lowest that went another way, if that was about as low. Other neighbours' hops, and the vacancy's way back round the guest, weren't tried.", "definitions": "The substitution energy is that of exchanging a host atom for the guest, with both elements as reservoirs. It and the binding count from any lower state to which the host relaxed once its atom was put back (host_settled_by_eV). A vacancy's formation energy is against its own element too. The binding is positive where the guest makes the vacancy cheaper to form. The barrier is the path's top over its start. The activation over the host's own atom is the guest's barrier, less that atom's on the same hop and less the binding. An element's reference is its crystal, relaxed in each functional: hexagonal close-packed Re; body-centred cubic Ta. A rate is (kT/h) exp(−barrier/kT), with that prefactor assumed, for a guest that is already at the start. It ignores the hop back, and so is no rate of diffusion. Neighbours lie within 0.45 Å of the sum of the two covalent radii. Charges and volumes are Bader's, and are null where the program warned of unstable basins at or beside the guest, and for Be, whose charges proved erratic. Moments are Hirshfeld's, and in a host that is otherwise no magnet a small one on the cell alone may be an artefact. atoms_near lists those within 3.6 Å of the guest, by their x, y and z from it in Å. band is at the one k-point, and gives each image's distance of the guest from its start in Å, and its energy in eV. Of the other bands, an unfinished one was usually stopped as too high, so its top is no saddle, and one to no well ends under 0.05 eV below its top. band's_warnings are the program's own codes. estimated_change_at_a_relaxed_volume_eV comes from the pressures and the bulk modulus, and isn't included in any value.", "lab_check": "This sort of host hasn't been checked. In metallic glasses, changes between guests in the main method's mean activation over the host's own atom missed those in measured activation energies of diffusion by 105% of their size.", "known_errors": "Sites differ, and one guest's barriers in one host scatter by a median 60% of their mean. A missed path leaves a barrier too high. Twice as many bowed paths from another seed moved 48 barriers by a mean of 0.000 eV (0.0% of their mean size). Going from the one k-point to the mesh moved 1309 barriers of voids and vacancies by a mean of 0.05 eV (5% of their mean size), and a 3×3×3 mesh then moved 16 voids' barriers by a mean of 0.02 eV (1% of their mean size). VASP's r²SCAN, on the same structures, differed from 23 barriers by a mean of 0.005 eV (0.5% of their mean size). The test of a top's order left 13 voids' barriers unchanged, 12 of them in metallic glasses. Three more, in trial cells of nitrides, gave no comparison, as the repeat found a lower start. No larger cell was tried.", "the_host": {"cells": "3 periodic cells with no surface, chosen from four or five for a low energy and no strong Bragg peak, though so small a cell can be partly ordered or demixed. Learned potentials quenched them from the melt (NEP89, under 1 GPa, at about 40 K/ps). The learned PET-MAD-S 1.6 annealed each briefly and kept whichever of 520 or more local disturbances, swaps of unlike atoms among them, lowered it, and r²SCAN relaxed it to about zero stress. Such a glass can still settle further, and a deposited film can be more porous, less pure or crystalline.", "atoms_in_a_cell": {"B": 80, "Ta": 40}, "in_r²SCAN_without_spin": {"density_g_cm3": 11.28, "one_cell's_rough_bulk_modulus_GPa": 250, "states_at_the_Fermi_level_per_eV_and_atom": 0.24, "mean_Bader_charges_e": {"B": -0.72, "Ta": 1.44}}}, "over_the_hops": {"on_Ta_sites": {"substitution_energy_eV": {"count": 4, "mean": {"r²SCAN": 1.51, "PBEsol": 1.48, "RPBE": 1.41}, "r²SCAN's_range": [0.83, 1.92], "r²SCAN's_standard_error": 0.24, "methods'_agreement_beyond_0.05_eV": {"on_each_member's_sign": {"agree": 4, "disagree": 0}, "on_each_pair's_order": {"agree": 6, "disagree": 0}}}, "binding_to_the_vacancy_eV": {"count": 4, "mean": {"r²SCAN": -0.01, "PBEsol": 0.0, "RPBE": -0.02}, "r²SCAN's_range": [-0.36, 0.23], "r²SCAN's_standard_error": 0.14, "methods'_agreement_beyond_0.05_eV": {"on_each_member's_sign": {"agree": 4, "disagree": 0}, "on_each_pair's_order": {"agree": 5, "disagree": 0, "too_close_to_tell": 1}}}, "barrier_eV": {"count": 4, "mean": {"r²SCAN": 1.62, "PBEsol": 1.63, "RPBE": 1.54}, "r²SCAN's_range": [1.25, 2.1], "r²SCAN's_standard_error": 0.18, "methods'_agreement_beyond_0.05_eV": {"on_each_member's_sign": {"agree": 4, "disagree": 0}, "on_each_pair's_order": {"agree": 4, "disagree": 1, "too_close_to_tell": 1}}}, "activation_over_the_host's_own_atom_eV": {"count": 4, "mean": {"r²SCAN": -0.26, "PBEsol": -0.34, "RPBE": -0.28}, "r²SCAN's_range": [-0.87, 0.97], "r²SCAN's_standard_error": 0.43, "methods'_agreement_beyond_0.05_eV": {"on_each_member's_sign": {"agree": 4, "disagree": 0}, "on_each_pair's_order": {"agree": 5, "disagree": 0, "too_close_to_tell": 1}}}}}, "hops": [{"hop": 1, "cell": 1, "between_sites_of": "Ta", "barrier_eV": {"r²SCAN": 1.25, "PBEsol": 1.55, "RPBE": 1.25}, "end_over_start_eV": {"r²SCAN": -0.06, "PBEsol": 0.14, "RPBE": -0.03}, "substitution_energy_eV": {"r²SCAN": 1.92, "PBEsol": 1.84, "RPBE": 1.77}, "binding_to_the_vacancy_eV": {"r²SCAN": 0.22, "PBEsol": 0.21, "RPBE": 0.18}, "activation_over_the_host's_own_atom_eV": {"r²SCAN": -0.87, "PBEsol": -0.82, "RPBE": -0.79}, "barrier_of_the_host's_own_atom_eV": {"r²SCAN": 1.9, "PBEsol": 2.16, "RPBE": 1.85}, "vacancy's_formation_energy_with_no_guest_eV": {"r²SCAN": 2.58, "PBEsol": 2.84, "RPBE": 2.42}, "log10_of_the_hop's_rate_per_s": {"100 °C": {"r²SCAN": -4.0, "PBEsol": -8.1, "RPBE": -3.9, "spread": 4.2}, "400 °C": {"r²SCAN": 3.8, "PBEsol": 1.5, "RPBE": 3.8, "spread": 2.3}}, "in_r²SCAN": {"with_no_vacancy": {"distance_from_the_site_Å": 0.2, "neighbours": {"B": {"count": 8, "shortest_Å": 2.2, "mean_Å": 2.46}, "Ta": {"count": 8, "shortest_Å": 2.9, "mean_Å": 3.1}}, "charge_e": 0.19, "volume_Å³": 16.2, "moment_μB": 0.0}, "at_the_start": {"neighbours": {"B": {"count": 7, "shortest_Å": 2.21, "mean_Å": 2.38}, "Ta": {"count": 7, "shortest_Å": 2.83, "mean_Å": 3.13}}, "charge_e": 0.28, "volume_Å³": 16.5, "moment_μB": 0.0, "atoms_near": "B 1.69 -1.42 -0.01; B 1.08 1.96 0.01; B 1.03 -1.32 1.58; B -0.67 -1.49 1.79; B -0.43 2.21 0.90; B -1.57 -1.90 0.39; B 0.98 -1.84 -1.54; B -2.06 1.86 0.38; Ta 0.10 0.54 2.78; Ta 2.69 0.46 0.87; B -0.06 0.62 -2.90; Ta -0.73 2.46 -1.52; Ta -1.21 -1.92 -2.12; Ta 1.99 1.35 -1.99; B 0.85 -0.83 -2.92; B -2.94 -1.35 -0.59; Ta -2.95 0.64 -1.71; Ta 0.31 -3.49 0.53"}, "at_the_top": {"neighbours": {"B": {"count": 7, "shortest_Å": 2.15, "mean_Å": 2.34}, "Ta": {"count": 5, "shortest_Å": 2.72, "mean_Å": 3.08}}, "charge_e": 0.27, "volume_Å³": 17.3, "moment_μB": 0.6, "cell's_moment_μB": 0.7, "moment's_size_in_each_method_μB": {"r²SCAN": 0.6, "PBEsol": 0.0, "RPBE": 0.2}, "atoms_near": "B -1.13 1.83 0.06; B 1.73 1.30 -0.43; B 0.57 2.16 0.50; B -0.63 -2.20 0.17; B 0.30 -1.74 1.50; B -1.80 -1.37 -0.74; Ta 1.06 0.25 2.49; B 1.96 -1.53 1.12; Ta 0.23 2.17 -1.92; Ta -2.02 0.43 -2.09; B -2.75 1.13 0.13; B 2.63 -1.71 -0.41; Ta -0.21 -2.10 -2.45; B -2.37 -2.38 0.52; B -0.43 -1.50 3.07; B 0.93 0.37 -3.30; B 1.99 -2.17 -1.97; B -2.36 2.50 -0.91"}, "moving_most_across_the_top": "the guest", "at_the_end": {"neighbours": {"B": {"count": 9, "shortest_Å": 2.2, "mean_Å": 2.32}, "Ta": {"count": 6, "shortest_Å": 2.97, "mean_Å": 3.17}}, "charge_e": 0.44, "volume_Å³": 15.8, "moment_μB": 0.0}, "jump_Å": 2.95, "neighbours_left_behind": 10, "other_atoms_that_moved_over_1_Å": [], "band": [[0.0, 0.0], [0.5, 0.34], [1.0], [1.6, 0.46], [1.7, 0.61], [2.0, 0.76], [2.5, 0.57], [3.0, -0.27]], "moved_with_spin": false, "rise_in_the_cell's_pressure_from_start_to_top_GPa": 1.57, "estimated_change_at_a_relaxed_volume_eV": {"barrier": 0.06}}}, {"hop": 2, "cell": 1, "between_sites_of": "Ta", "barrier_eV": {"r²SCAN": 1.43, "PBEsol": 1.32, "RPBE": 1.38}, "end_over_start_eV": {"r²SCAN": -0.03, "PBEsol": -0.13, "RPBE": -0.01}, "substitution_energy_eV": {"r²SCAN": 1.74, "PBEsol": 1.74, "RPBE": 1.66}, "binding_to_the_vacancy_eV": {"r²SCAN": -0.14, "PBEsol": -0.13, "RPBE": -0.11}, "activation_over_the_host's_own_atom_eV": {"r²SCAN": -0.83, "PBEsol": -1.04, "RPBE": -0.83}, "barrier_of_the_host's_own_atom_eV": {"r²SCAN": 2.4, "PBEsol": 2.49, "RPBE": 2.32}, "vacancy's_formation_energy_with_no_guest_eV": {"r²SCAN": 2.21, "PBEsol": 2.64, "RPBE": 2.1}, "log10_of_the_hop's_rate_per_s": {"100 °C": {"r²SCAN": -6.5, "PBEsol": -4.9, "RPBE": -5.8, "spread": 1.6}, "400 °C": {"r²SCAN": 2.4, "PBEsol": 3.3, "RPBE": 2.8, "spread": 0.9}}, "in_r²SCAN": {"with_no_vacancy": {"distance_from_the_site_Å": 0.3, "neighbours": {"B": {"count": 10, "shortest_Å": 2.15, "mean_Å": 2.37}, "Ta": {"count": 6, "shortest_Å": 2.92, "mean_Å": 3.09}}, "charge_e": 0.44, "volume_Å³": 14.5, "moment_μB": 0.0}, "at_the_start": {"neighbours": {"B": {"count": 10, "shortest_Å": 2.15, "mean_Å": 2.37}, "Ta": {"count": 5, "shortest_Å": 2.92, "mean_Å": 3.11}}, "charge_e": 0.51, "volume_Å³": 14.8, "moment_μB": 0.0, "atoms_near": "B 1.09 -1.62 -0.89; B 0.66 1.91 0.77; B -0.20 2.18 -0.59; B 0.47 1.21 -1.88; B 1.75 0.01 -1.52; B 0.47 0.97 2.10; B -0.55 -2.21 -0.66; B 2.02 0.93 1.20; B -0.09 -0.49 2.57; B -2.66 0.21 0.33; Ta -0.20 -0.85 -2.78; Ta -2.05 1.48 -1.58; Ta 0.79 -2.51 1.55; B -1.25 -1.81 2.28; Ta 3.02 -0.97 0.25; B -2.57 -0.91 1.64; Ta -2.66 -1.61 -1.49; B 0.30 3.50 0.30; B -1.82 -0.44 3.07"}, "at_the_top": {"neighbours": {"B": {"count": 10, "shortest_Å": 2.13, "mean_Å": 2.37}, "Ta": {"count": 6, "shortest_Å": 2.91, "mean_Å": 3.36}}, "charge_e": 0.52, "volume_Å³": 15.5, "moment_μB": 0.0, "atoms_near": "B -2.10 0.26 -0.25; B -1.70 -1.13 0.85; B 1.63 0.72 1.34; B 1.00 -0.71 1.89; B 1.69 1.58 -0.03; B 0.86 1.81 -1.36; B -0.24 -1.95 1.45; B -0.85 -0.60 2.24; B -1.67 1.88 0.23; B 0.46 -2.26 -1.44; Ta -1.12 1.37 -2.31; B 2.08 -1.63 -1.59; B 3.14 0.80 0.48; Ta 1.81 -2.63 0.76; B 1.54 1.06 -2.71; Ta 0.17 1.22 3.08; Ta -1.69 -1.80 -2.31; B -1.32 2.66 1.90; B 1.32 3.24 -0.53; B -3.18 0.02 -1.65; B 2.76 -0.17 -2.30"}, "moving_most_across_the_top": "the guest", "at_the_end": {"neighbours": {"B": {"count": 10, "shortest_Å": 2.27, "mean_Å": 2.43}, "Ta": {"count": 7, "shortest_Å": 2.84, "mean_Å": 3.16}}, "charge_e": 0.46, "volume_Å³": 15.1, "moment_μB": 0.0}, "jump_Å": 2.88, "neighbours_left_behind": 10, "other_atoms_that_moved_over_1_Å": [], "band": [[0.0, 0.0], [0.7, 0.38], [0.8, 0.57], [1.3, 1.33], [2.0, 0.54], [2.2, 0.64], [2.5, 0.58], [2.9, -0.04]], "moved_with_spin": false, "rise_in_the_cell's_pressure_from_start_to_top_GPa": -0.38, "estimated_change_at_a_relaxed_volume_eV": {"barrier": -0.01}}}, {"hop": 3, "cell": 2, "between_sites_of": "Ta", "barrier_eV": {"r²SCAN": 2.1, "PBEsol": 2.07, "RPBE": 1.98}, "end_over_start_eV": {"r²SCAN": 0.28, "PBEsol": 0.19, "RPBE": 0.25}, "substitution_energy_eV": {"r²SCAN": 1.54, "PBEsol": 1.56, "RPBE": 1.45}, "binding_to_the_vacancy_eV": {"r²SCAN": 0.23, "PBEsol": 0.23, "RPBE": 0.21}, "activation_over_the_host's_own_atom_eV": {"r²SCAN": -0.32, "PBEsol": -0.42, "RPBE": -0.37}, "barrier_of_the_host's_own_atom_eV": {"r²SCAN": 2.2, "PBEsol": 2.27, "RPBE": 2.14}, "vacancy's_formation_energy_with_no_guest_eV": {"r²SCAN": 2.17, "PBEsol": 2.62, "RPBE": 2.06}, "log10_of_the_hop's_rate_per_s": {"100 °C": {"r²SCAN": -15.5, "PBEsol": -15.1, "RPBE": -13.9, "spread": 1.6}, "400 °C": {"r²SCAN": -2.6, "PBEsol": -2.4, "RPBE": -1.7, "spread": 0.9}}, "in_r²SCAN": {"with_no_vacancy": {"distance_from_the_site_Å": 0.3, "neighbours": {"B": {"count": 8, "shortest_Å": 2.15, "mean_Å": 2.34}, "Ta": {"count": 6, "shortest_Å": 2.73, "mean_Å": 3.03}}, "charge_e": 0.24, "volume_Å³": 15.0, "moment_μB": 0.0}, "at_the_start": {"neighbours": {"B": {"count": 8, "shortest_Å": 2.14, "mean_Å": 2.31}, "Ta": {"count": 5, "shortest_Å": 2.83, "mean_Å": 3.1}}, "charge_e": 0.4, "volume_Å³": 15.7, "moment_μB": 0.0}, "at_the_top": {"neighbours": {"B": {"count": 8, "shortest_Å": 2.07, "mean_Å": 2.47}, "Ta": {"count": 5, "shortest_Å": 2.65, "mean_Å": 3.07}}, "charge_e": 0.4, "volume_Å³": 16.3, "moment_μB": 0.0, "atoms_near": "B -0.80 -0.14 1.90; B -0.68 -1.24 -1.59; B -1.97 -0.13 -1.45; B 1.41 1.87 -0.74; B -1.88 1.48 -0.83; Ta -0.07 1.13 -2.39; B 0.22 -2.55 -0.73; B 1.65 1.89 0.95; B 2.03 0.56 -1.79; B 0.43 -1.19 2.51; Ta -2.79 -0.11 0.87; B 1.98 -0.81 2.08; Ta -1.16 -2.49 1.28; B 2.65 0.65 1.55; B 3.02 -0.84 0.66; B 2.99 -0.79 -1.09; B -1.59 1.20 2.63; Ta 0.91 1.19 2.99; Ta 1.42 -1.54 -2.65"}, "moving_most_across_the_top": "the guest", "at_the_end": {"neighbours": {"B": {"count": 10, "shortest_Å": 2.21, "mean_Å": 2.43}, "Ta": {"count": 6, "shortest_Å": 2.91, "mean_Å": 3.14}}, "charge_e": 0.4, "volume_Å³": 15.5, "moment_μB": 0.0}, "jump_Å": 2.69, "neighbours_left_behind": 9, "other_atoms_that_moved_over_1_Å": [], "band": [[0.0, 0.0], [0.4, 0.78], [1.2, 1.95], [1.6, 1.92], [1.9, 1.99], [2.5, 0.85], [2.7, 0.57], [2.7, 0.51]], "moved_with_spin": false, "rise_in_the_cell's_pressure_from_start_to_top_GPa": 0.39, "estimated_change_at_a_relaxed_volume_eV": {"barrier": 0.01}}}, {"hop": 4, "cell": 3, "between_sites_of": "Ta", "barrier_eV": {"r²SCAN": 1.69, "PBEsol": 1.57, "RPBE": 1.54}, "end_over_start_eV": {"r²SCAN": -0.65, "PBEsol": -0.69, "RPBE": -0.62}, "substitution_energy_eV": {"r²SCAN": 0.83, "PBEsol": 0.77, "RPBE": 0.74}, "binding_to_the_vacancy_eV": {"r²SCAN": -0.36, "PBEsol": -0.32, "RPBE": -0.36}, "activation_over_the_host's_own_atom_eV": {"r²SCAN": 0.97, "PBEsol": 0.92, "RPBE": 0.89}, "barrier_of_the_host's_own_atom_eV": {"r²SCAN": 1.09, "PBEsol": 0.97}, "vacancy's_formation_energy_with_no_guest_eV": {"r²SCAN": 2.67, "PBEsol": 2.96, "RPBE": 2.54}, "log10_of_the_hop's_rate_per_s": {"100 °C": {"r²SCAN": -10.0, "PBEsol": -8.3, "RPBE": -7.9, "spread": 2.1}, "400 °C": {"r²SCAN": 0.5, "PBEsol": 1.4, "RPBE": 1.6, "spread": 1.1}}, "in_r²SCAN": {"with_no_vacancy": {"distance_from_the_site_Å": 0.0, "neighbours": {"B": {"count": 9, "shortest_Å": 2.17, "mean_Å": 2.28}, "Ta": {"count": 7, "shortest_Å": 2.84, "mean_Å": 3.18}}, "charge_e": 0.39, "volume_Å³": 14.3, "moment_μB": 0.0}, "at_the_start": {"neighbours": {"B": {"count": 9, "shortest_Å": 2.17, "mean_Å": 2.28}, "Ta": {"count": 5, "shortest_Å": 3.07, "mean_Å": 3.16}}, "charge_e": 0.49, "volume_Å³": 15.0, "moment_μB": 0.0, "atoms_near": "B -1.16 0.56 1.75; B 2.11 -0.34 -0.61; B -1.75 0.82 -1.12; B -0.63 -1.55 -1.48; B 0.42 1.24 1.84; B -1.42 -1.80 -0.07; B -0.45 1.90 -1.22; B -1.63 -1.01 1.39; B 1.08 -0.98 -1.92; Ta 1.07 -2.83 -0.50; Ta -1.80 2.47 0.66; Ta -0.61 0.41 -3.04; Ta 2.66 0.02 1.74; B 1.43 -2.35 1.75; Ta -0.03 -0.93 3.15; B -3.31 1.00 -0.56; B 3.30 1.12 -0.41; B 1.97 2.24 1.92; B 0.43 2.51 -2.50"}, "at_the_top": {"neighbours": {"B": {"count": 10, "shortest_Å": 2.17, "mean_Å": 2.43}, "Ta": {"count": 6, "shortest_Å": 2.93, "mean_Å": 3.25}}, "charge_e": 0.48, "volume_Å³": 15.4, "moment_μB": 0.0}, "moving_most_across_the_top": "the guest", "at_the_end": {"neighbours": {"B": {"count": 8, "shortest_Å": 2.23, "mean_Å": 2.33}, "Ta": {"count": 7, "shortest_Å": 2.95, "mean_Å": 3.15}}, "charge_e": 0.31, "volume_Å³": 15.5, "moment_μB": 0.0}, "jump_Å": 2.87, "neighbours_left_behind": 10, "other_atoms_that_moved_over_1_Å": [], "band": [[0.0, 0.0], [0.2, 0.2], [0.8, 0.66], [1.0, 1.03], [1.5, 1.62], [2.1, 1.14], [2.7, -0.44], [2.9, -0.66]], "moved_with_spin": false, "rise_in_the_cell's_pressure_from_start_to_top_GPa": -0.43, "estimated_change_at_a_relaxed_volume_eV": {"barrier": -0.03}}}], "run_times": ["r²SCAN relaxations and elastic bands in our DFT code, for a hop into a vacancy, 4 runs (119 atoms): 23 to 34 s each on one H200.", "searches for lower electronic states, and single points in r²SCAN, PBEsol and RPBE, in our DFT code, 7 runs (119 to 120 atoms): 27 to 85 s each on one H200.", "a search for paths on the learned potential PET-MAD-S 1.6, 4 runs (119 atoms): 513 to 684 s each on 4 vCPUs (Intel Xeon).", "r²SCAN relaxations and elastic bands in our DFT code, for a hop into a vacancy, 4 runs (119 atoms): 27 to 46 s each on one H100.", "searches for lower electronic states, and single points in r²SCAN, PBEsol and RPBE, in our DFT code, 8 runs (119 to 120 atoms): 27 to 94 s each on one H100.", "r²SCAN relaxations in our DFT code, of a guest on the host's site, 4 runs (120 atoms): 98 to 121 s each on 8 vCPUs (AMD EPYC 9755).", "r²SCAN relaxation of an element's crystal in our DFT code, 2 runs (1 to 2 atoms): 11 to 13 s each on 8 vCPUs (AMD EPYC).", "PBEsol relaxation of an element's crystal in our DFT code, 2 runs (1 to 2 atoms): 8 to 9 s each on 8 vCPUs (AMD EPYC).", "RPBE relaxation of an element's crystal in our DFT code, 2 runs (1 to 2 atoms): 9 to 10 s each on 8 vCPUs (AMD EPYC)."]}